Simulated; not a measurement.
{"material": "TaPd₃ on Si(001)", "family": "metallic compounds on silicon and germanium", "design": {"semiconductor": "Si", "face": "(001)", "contact": "TaPd3"}, "name": "TaPd₃ on Si(001)", "semiconductor": "Si", "semiconductor_face": "(001)", "contact": "TaPd3", "contact_structure": "relaxed from COD 1523443", "contact_space_group": "I4/mmm", "spin": "none, so any magnetic order is left out", "terminating_element": null, "segregated_element": null, "method": "Periodic cells of alternating semiconductor and contact, each with two interfaces and its own orientation of the contact, which takes the strain. The learned potential PET-MAD chose each cell's endings and arrangement. Our DFT code then relaxed all but the semiconductor's middle in r²SCAN (PAW, 480 eV). A barrier joins r²SCAN's Fermi level to the bulk's HSE06 band edges through the electrostatic potential in that middle, with spin–orbit coupling in the valence edge. It and the interface energy are means of the cell's two interfaces. The interface energy is against the bulk semiconductor and the strained contact, whose strain energy is the learned potential's, at the chemical potentials given, which are in the middle of any range that is left free, and against the pure element for any added atoms. That with no reservoir has each cell at the potentials that favour it least, of those that the two crystals allow. A relaxation has settled once its forces are under 0.12 eV/Å and the next step promises under 0.03 eV, or once they are under 0.35 eV/Å and two steps have gained under 0.03 eV.", "check_against_measurements": {"summary": "This method failed its comparison with measurements on such contacts. Against published barriers of 12 compound contacts on Si and Ge, half of them sputtered nitrides and most with one reading, it was 0.30 eV off (root mean square). The difference between two contacts was 0.36 eV off, which is worse than the 0.26 eV of predicting none, and had the right sign in only 7 of 18 pairs that differ by 0.2 eV or more. Three of the nitrides, including the worst miss, had an amorphous layer at the interface, which the calculation lacks, but it fails without them too. SiGe and interface energies are unchecked. So these values are this method's, and aren't known to be a real contact's.", "properties": {}}, "notes": ["every interface is clean and at 0 K; the search lets the outer 3 to 4 Å of each crystal mix, which for a reactive metal can take up most or all of the contact, as that may be only 11 Å thick", "the search is short and can miss the lowest arrangement, and the barriers have no image lowering or band bending", "the k-mesh is shifted to leave out the zone's centre, so states at a band's very edge aren't sampled; a negative barrier means that the Fermi level lies in the band, and its size is rough", "VASP supplied the band edges' small steps from the k-mesh to the true extrema, and the spin–orbit shift"], "caution": "Some of these results are doubtful; see the notes after them.", "electron_barrier_eV": 0.46, "hole_barrier_eV": 0.66, "hse06_band_gap_eV": 1.12, "interface_energy_J_per_m2": -0.14, "interface_energy_with_no_reservoir_J_per_m2": 0.39, "values_are": "means over the cells", "cells_without_a_result": 0, "barrier_standard_error_eV": 0.19, "barrier_standard_error_is": "from these cells' scatter", "chemical_potentials_against_the_elements_eV": {"Si": 0.0, "Ta": -0.98, "Pd": -0.33}, "cells": [{"contact_face": "(100)", "contact_strains_percent": [-1.2, -3.9], "area_angstrom2": 59.2, "formula": "Pd45Si72Ta11", "electron_barrier_eV": 0.65, "hole_barrier_eV": 0.47, "interface_energy_J_per_m2": -0.17, "rough_electron_barriers_at_the_semiconductors_upper_and_lower_faces_from_the_field_in_its_middle_eV": [0.88, 0.41], "k_mesh": [4, 4, 1], "largest_force_eV_per_angstrom": 0.082, "relaxation_settled": true, "thickest_mixed_layer_angstrom": 2.6, "contact_atoms": 56, "contact_atoms_over_3.6_angstrom_from_the_semiconductors": 27, "structure_from_the_learned_potential": {"lattice_angstrom": [[7.693, 0.0, 0.0], [0.0, 7.693, 0.0], [-3.851, 1.661, 38.248]], "species": ["Pd", "Pd", "Pd", "Pd", "Ta", "Ta", "Pd", "Pd", "Si", "Pd", "Ta", "Pd", "Pd", "Pd", "Pd", "Pd", "Si", "Si", "Si", "Si", "Pd", "Pd", "Si", "Si", "Si", "Si", "Si", "Si", "Si", "Si", "Si", "Si", "Si", "Si", "Si", "Si", "Si", "Si", "Si", "Si", "Si", "Si", "Si", "Si", "Si", "Si", "Si", "Si", "Si", "Si", "Si", "Si", "Si", "Si", "Si", "Si", "Si", "Si", "Si", "Si", "Si", "Si", "Si", "Si", "Si", "Si", "Si", "Si", "Si", "Si", "Si", "Si", "Si", "Si", "Si", "Si", "Si", "Si", "Si", "Si", "Si", "Si", "Si", "Si", "Si", "Pd", "Pd", "Si", "Si", "Pd", "Pd", "Pd", "Pd", "Pd", "Si", "Si", "Pd", "Pd", "Pd", "Ta", "Pd", "Pd", "Pd", "Ta", "Pd", "Pd", "Ta", "Ta", "Pd", "Pd", "Pd", "Pd", "Pd", "Pd", "Ta", "Ta", "Pd", "Pd", "Pd", "Pd", "Pd", "Pd", "Ta", "Ta", "Pd", "Pd", "Pd", "Pd"], "cartesian_positions_angstrom": [[1.959, 5.777, -15.317], [5.742, 5.777, -15.316], [7.698, 7.696, -15.345], [7.699, 3.855, -15.345], [1.935, 1.928, -15.286], [5.763, 1.928, -15.288], [3.852, 0.036, -15.288], [3.851, 3.823, -15.288], [7.696, 5.774, -13.697], [7.698, 1.928, -13.416], [3.853, 5.775, -13.348], [3.852, 1.928, -13.29], [1.845, 3.999, -13.176], [5.857, 3.996, -13.176], [1.842, 7.548, -13.174], [5.858, 7.55, -13.173], [3.854, 3.784, -11.627], [3.848, 0.071, -11.628], [7.699, 3.819, -11.595], [7.697, 0.046, -11.591], [1.514, 1.932, -11.111], [6.189, 1.932, -11.11], [3.851, 5.774, -10.292], [7.696, 5.777, -10.225], [3.848, 1.927, -10.122], [5.765, 5.773, -8.899], [1.935, 5.774, -8.899], [5.831, 1.926, -8.792], [1.868, 1.929, -8.791], [1.924, 3.869, -7.494], [5.774, 7.677, -7.495], [5.774, 3.868, -7.495], [1.923, 7.678, -7.496], [3.849, 3.851, -6.123], [3.848, -0.004, -6.124], [0.002, 3.859, -6.123], [0.002, -0.012, -6.123], [3.846, 5.77, -4.76], [3.846, 1.923, -4.76], [0.0, 5.77, -4.76], [0.0, 1.923, -4.76], [5.77, 1.923, -3.4], [5.77, 5.77, -3.4], [1.923, 1.923, -3.4], [1.923, 5.77, -3.4], [5.77, 3.846, -2.04], [5.77, 7.693, -2.04], [1.923, 3.846, -2.04], [1.923, 7.693, -2.04], [0.0, 0.0, -0.68], [0.0, 3.846, -0.68], [3.846, 0.0, -0.68], [3.846, 3.846, -0.68], [0.0, 1.923, 0.68], [0.0, 5.77, 0.68], [3.846, 1.923, 0.68], [3.846, 5.77, 0.68], [1.923, 5.77, 2.04], [1.923, 1.923, 2.04], [5.77, 5.77, 2.04], [5.77, 1.923, 2.04], [1.923, 7.693, 3.4], [1.923, 3.846, 3.4], [5.77, 7.693, 3.4], [5.77, 3.846, 3.4], [3.846, 3.846, 4.76], [3.846, 0.0, 4.76], [0.0, 3.846, 4.76], [0.0, 0.0, 4.76], [3.868, 5.764, 6.17], [3.849, 1.926, 6.084], [7.668, 5.764, 6.168], [7.686, 1.926, 6.083], [1.921, 1.928, 7.419], [5.768, 1.932, 7.428], [1.921, 5.757, 7.512], [5.769, 5.747, 7.632], [1.92, 0.05, 8.795], [1.917, 3.786, 8.824], [5.768, 0.08, 8.878], [5.768, 3.744, 8.946], [3.871, 0.703, 10.118], [7.663, 0.703, 10.121], [3.867, 3.116, 10.203], [7.665, 3.116, 10.208], [1.924, 7.2, 11.138], [1.923, 4.332, 11.145], [3.355, 5.717, 12.552], [0.502, 5.719, 12.56], [4.077, 0.334, 12.498], [7.464, 0.335, 12.499], [3.917, 3.281, 12.708], [7.624, 3.283, 12.713], [5.77, 5.455, 12.913], [1.926, 1.591, 13.011], [5.77, 1.73, 13.314], [0.04, 5.423, 14.878], [3.802, 5.423, 14.874], [1.921, 7.394, 14.581], [1.921, 3.587, 14.936], [3.825, 1.704, 14.951], [0.014, 1.706, 14.954], [5.768, 7.427, 14.895], [5.765, 3.677, 15.029], [3.832, 3.596, 16.932], [7.703, 3.595, 16.936], [3.828, -0.258, 16.844], [7.704, -0.259, 16.839], [5.768, 1.661, 16.933], [1.922, 1.652, 16.902], [5.768, 5.546, 16.944], [1.922, 5.55, 16.886], [1.924, -0.254, 18.91], [5.765, -0.252, 18.917], [1.916, 3.591, 18.954], [5.774, 3.589, 18.941], [3.839, 5.498, 18.919], [7.7, 5.508, 18.92], [3.842, 1.684, 18.919], [7.696, 1.673, 18.921], [7.693, 3.59, 20.934], [3.846, 3.591, 20.946], [7.69, -0.256, 20.933], [3.847, -0.256, 20.867], [1.919, 1.66, 20.927], [5.776, 1.662, 20.926], [1.918, 5.522, 20.929], [5.776, 5.519, 20.925]]}, "structure_relaxed_in_r2scan": {"lattice_angstrom": [[7.693, 0.0, 0.0], [0.0, 7.693, 0.0], [-3.852, 1.677, 38.26]], "species": ["Pd", "Pd", "Pd", "Pd", "Ta", "Ta", "Pd", "Pd", "Si", "Pd", "Ta", "Pd", "Pd", "Pd", "Pd", "Pd", "Si", "Si", "Si", "Si", "Pd", "Pd", "Si", "Si", "Si", "Si", "Si", "Si", "Si", "Si", "Si", "Si", "Si", "Si", "Si", "Si", "Si", "Si", "Si", "Si", "Si", "Si", "Si", "Si", "Si", "Si", "Si", "Si", "Si", "Si", "Si", "Si", "Si", "Si", "Si", "Si", "Si", "Si", "Si", "Si", "Si", "Si", "Si", "Si", "Si", "Si", "Si", "Si", "Si", "Si", "Si", "Si", "Si", "Si", "Si", "Si", "Si", "Si", "Si", "Si", "Si", "Si", "Si", "Si", "Si", "Pd", "Pd", "Si", "Si", "Pd", "Pd", "Pd", "Pd", "Pd", "Si", "Si", "Pd", "Pd", "Pd", "Ta", "Pd", "Pd", "Pd", "Ta", "Pd", "Pd", "Ta", "Ta", "Pd", "Pd", "Pd", "Pd", "Pd", "Pd", "Ta", "Ta", "Pd", "Pd", "Pd", "Pd", "Pd", "Pd", "Ta", "Ta", "Pd", "Pd", "Pd", "Pd"], "cartesian_positions_angstrom": [[1.96, 5.771, -15.308], [5.74, 5.77, -15.304], [7.699, 7.712, -15.342], [7.7, 3.833, -15.347], [1.93, 1.924, -15.296], [5.772, 1.928, -15.296], [3.852, 0.03, -15.291], [3.85, 3.821, -15.293], [7.695, 5.773, -13.743], [7.697, 1.927, -13.408], [3.854, 5.771, -13.35], [3.849, 1.926, -13.287], [1.851, 3.983, -13.181], [5.85, 3.977, -13.181], [1.856, 7.568, -13.181], [5.849, 7.571, -13.179], [3.851, 3.766, -11.65], [3.853, 0.086, -11.65], [7.698, 3.82, -11.593], [7.697, 0.039, -11.596], [1.55, 1.93, -11.118], [6.156, 1.932, -11.115], [3.849, 5.774, -10.317], [7.695, 5.774, -10.226], [3.851, 1.926, -10.139], [5.763, 5.772, -8.906], [1.935, 5.772, -8.906], [5.814, 1.926, -8.785], [1.889, 1.925, -8.787], [1.931, 3.871, -7.499], [5.763, 7.672, -7.499], [5.764, 3.871, -7.498], [1.931, 7.672, -7.499], [3.848, 3.85, -6.12], [3.848, -0.002, -6.12], [0.001, 3.858, -6.129], [0.001, -0.011, -6.129], [3.846, 5.77, -4.76], [3.846, 1.923, -4.76], [0.0, 5.77, -4.76], [0.0, 1.923, -4.76], [5.77, 1.923, -3.4], [5.77, 5.77, -3.4], [1.923, 1.923, -3.4], [1.923, 5.77, -3.4], [5.77, 3.846, -2.04], [5.77, 7.693, -2.04], [1.923, 3.846, -2.04], [1.923, 7.693, -2.04], [0.0, 0.0, -0.68], [0.0, 3.846, -0.68], [3.846, 0.0, -0.68], [3.846, 3.846, -0.68], [0.0, 1.923, 0.68], [0.0, 5.77, 0.68], [3.846, 1.923, 0.68], [3.846, 5.77, 0.68], [1.923, 5.77, 2.04], [1.923, 1.923, 2.04], [5.77, 5.77, 2.04], [5.77, 1.923, 2.04], [1.923, 7.693, 3.4], [1.923, 3.846, 3.4], [5.77, 7.693, 3.4], [5.77, 3.846, 3.4], [3.846, 3.846, 4.76], [3.846, 0.0, 4.76], [0.0, 3.846, 4.76], [0.0, 0.0, 4.76], [3.868, 5.763, 6.167], [3.855, 1.924, 6.09], [7.67, 5.763, 6.167], [7.685, 1.924, 6.09], [1.924, 1.914, 7.419], [5.77, 1.919, 7.439], [1.923, 5.75, 7.51], [5.769, 5.738, 7.616], [1.922, 0.034, 8.791], [1.921, 3.781, 8.815], [5.77, 0.049, 8.886], [5.769, 3.745, 8.942], [3.858, 0.69, 10.1], [7.681, 0.69, 10.104], [3.854, 3.089, 10.164], [7.685, 3.092, 10.163], [1.924, 7.168, 11.19], [1.923, 4.307, 11.181], [3.431, 5.691, 12.427], [0.419, 5.694, 12.43], [4.086, 0.326, 12.511], [7.454, 0.327, 12.515], [3.962, 3.262, 12.71], [7.577, 3.262, 12.707], [5.769, 5.481, 12.9], [1.926, 1.544, 13.028], [5.768, 1.695, 13.366], [0.075, 5.456, 14.806], [3.771, 5.465, 14.809], [1.917, 7.476, 14.757], [1.929, 3.576, 14.889], [3.858, 1.724, 14.974], [-0.014, 1.732, 14.972], [5.773, 7.424, 14.931], [5.765, 3.734, 15.028], [3.837, 3.633, 16.917], [7.701, 3.638, 16.914], [3.821, -0.247, 16.864], [7.716, -0.252, 16.845], [5.77, 1.683, 16.936], [1.921, 1.705, 16.908], [5.767, 5.571, 16.938], [1.923, 5.547, 16.872], [1.93, -0.241, 18.91], [5.763, -0.237, 18.928], [1.913, 3.611, 18.953], [5.78, 3.595, 18.932], [3.841, 5.51, 18.926], [7.697, 5.523, 18.92], [3.841, 1.701, 18.922], [7.698, 1.69, 18.914], [7.697, 3.602, 20.927], [3.844, 3.604, 20.938], [7.69, -0.24, 20.927], [3.851, -0.24, 20.892], [1.916, 1.664, 20.934], [5.778, 1.674, 20.931], [1.916, 5.54, 20.934], [5.779, 5.53, 20.928]]}}, {"contact_face": "(001)", "contact_strains_percent": [-1.2, -1.2], "area_angstrom2": 59.2, "formula": "Pd48Si68Ta12", "electron_barrier_eV": 0.27, "hole_barrier_eV": 0.85, "interface_energy_J_per_m2": -0.11, "depth_of_the_deepest_atom_whose_bonding_differs_from_the_bulks_angstrom": 4.3, "k_mesh": [4, 4, 1], "largest_force_eV_per_angstrom": 0.076, "relaxation_settled": true, "thickest_mixed_layer_angstrom": 1.4, "contact_atoms": 60, "contact_atoms_over_3.6_angstrom_from_the_semiconductors": 32, "structure_from_the_learned_potential": {"lattice_angstrom": [[7.693, 0.0, 0.0], [0.0, 7.693, 0.0], [0.055, -0.038, 37.436]], "species": ["Ta", "Ta", "Ta", "Ta", "Pd", "Pd", "Pd", "Pd", "Pd", "Pd", "Pd", "Pd", "Pd", "Pd", "Pd", "Pd", "Si", "Si", "Si", "Si", "Pd", "Pd", "Si", "Si", "Si", "Si", "Si", "Si", "Si", "Si", "Si", "Si", "Si", "Si", "Si", "Si", "Si", "Si", "Si", "Si", "Si", "Si", "Si", "Si", "Si", "Si", "Si", "Si", "Si", "Si", "Si", "Si", "Si", "Si", "Si", "Si", "Si", "Si", "Si", "Si", "Si", "Si", "Si", "Si", "Si", "Si", "Si", "Si", "Si", "Si", "Si", "Si", "Si", "Si", "Si", "Si", "Si", "Si", "Si", "Si", "Si", "Si", "Pd", "Pd", "Si", "Si", "Si", "Si", "Pd", "Pd", "Pd", "Pd", "Pd", "Pd", "Pd", "Pd", "Pd", "Pd", "Pd", "Pd", "Ta", "Ta", "Ta", "Ta", "Pd", "Pd", "Pd", "Pd", "Pd", "Pd", "Pd", "Pd", "Pd", "Pd", "Pd", "Pd", "Ta", "Ta", "Ta", "Ta", "Pd", "Pd", "Pd", "Pd", "Pd", "Pd", "Pd", "Pd"], "cartesian_positions_angstrom": [[5.773, 1.948, -15.387], [1.927, 1.948, -15.387], [1.926, 5.797, -15.346], [5.774, 5.797, -15.345], [3.85, 3.905, -15.314], [7.696, 3.906, -15.314], [7.697, 7.681, -15.305], [3.85, 7.682, -15.305], [0.005, 1.945, -13.441], [3.852, 1.945, -13.441], [1.928, 3.898, -13.341], [5.775, 3.898, -13.341], [5.775, 7.69, -13.314], [1.928, 7.69, -13.314], [3.852, 5.79, -13.221], [7.698, 5.79, -13.22], [7.7, 3.771, -11.728], [3.853, 3.772, -11.728], [7.698, 0.095, -11.721], [3.852, 0.095, -11.721], [1.929, 1.99, -11.305], [5.776, 1.99, -11.305], [3.85, 5.77, -10.389], [7.696, 5.77, -10.389], [3.852, 1.876, -9.997], [7.699, 1.876, -9.996], [5.772, 5.775, -8.991], [1.926, 5.775, -8.991], [5.775, 1.929, -8.685], [1.929, 1.929, -8.685], [5.772, 3.933, -7.487], [1.925, 3.933, -7.488], [1.925, 7.614, -7.488], [5.772, 7.614, -7.487], [3.848, 3.867, -6.122], [3.847, -0.02, -6.123], [0.002, 3.867, -6.122], [0.002, -0.02, -6.122], [3.846, 5.77, -4.76], [3.846, 1.923, -4.76], [0.0, 5.77, -4.76], [0.0, 1.923, -4.76], [5.77, 1.923, -3.4], [5.77, 5.77, -3.4], [1.923, 1.923, -3.4], [1.923, 5.77, -3.4], [5.77, 3.846, -2.04], [5.77, 7.693, -2.04], [1.923, 3.846, -2.04], [1.923, 7.693, -2.04], [0.0, 0.0, -0.68], [0.0, 3.846, -0.68], [3.846, 0.0, -0.68], [3.846, 3.846, -0.68], [0.0, 1.923, 0.68], [0.0, 5.77, 0.68], [3.846, 1.923, 0.68], [3.846, 5.77, 0.68], [1.923, 5.77, 2.04], [1.923, 1.923, 2.04], [5.77, 5.77, 2.04], [5.77, 1.923, 2.04], [1.923, 7.693, 3.4], [1.923, 3.846, 3.4], [5.77, 7.693, 3.4], [5.77, 3.846, 3.4], [3.846, 3.846, 4.76], [3.846, 0.0, 4.76], [0.0, 3.846, 4.76], [0.0, 0.0, 4.76], [3.763, 5.769, 6.081], [3.807, 1.923, 6.158], [7.765, 5.769, 6.103], [7.715, 1.922, 6.148], [5.739, 5.766, 7.289], [5.771, 1.919, 7.456], [1.907, 1.919, 7.59], [1.951, 5.766, 7.595], [5.687, 3.985, 8.784], [5.687, 7.543, 8.784], [1.942, 0.01, 9.008], [1.94, 3.828, 9.007], [7.497, 5.759, 9.102], [5.987, 1.917, 9.915], [3.932, 3.895, 10.381], [3.933, 7.632, 10.382], [0.0, 0.09, 10.441], [-0.001, 3.742, 10.444], [1.984, 3.852, 11.907], [1.984, 7.669, 11.908], [3.886, 1.916, 11.906], [0.046, 5.76, 11.954], [3.911, 5.762, 11.96], [5.822, 7.68, 12.053], [5.822, 3.84, 12.056], [0.097, 1.914, 12.054], [3.879, 3.836, 13.941], [3.88, 7.689, 13.94], [0.081, 3.851, 13.956], [0.081, 7.672, 13.955], [1.968, 5.762, 14.004], [2.003, 1.916, 14.017], [5.838, 5.762, 14.034], [5.805, 1.915, 14.034], [5.828, 3.837, 16.005], [5.827, 7.686, 16.005], [1.986, 3.839, 16.013], [1.986, 7.684, 16.012], [0.061, 5.761, 16.012], [0.059, 1.915, 15.998], [3.905, 5.761, 15.999], [3.907, 1.915, 16.015], [5.827, 5.76, 18.036], [5.83, 1.913, 18.04], [1.983, 5.76, 18.04], [1.979, 1.913, 18.041], [3.905, 7.68, 18.046], [3.905, 3.84, 18.046], [0.059, 7.685, 18.044], [0.059, 3.836, 18.044], [3.907, 5.76, 20.068], [3.907, 1.911, 20.075], [0.059, 5.76, 20.066], [0.06, 1.911, 20.078], [5.83, 7.682, 20.076], [5.83, 3.836, 20.074], [1.983, 7.682, 20.076], [1.983, 3.836, 20.075]]}, "structure_relaxed_in_r2scan": {"lattice_angstrom": [[7.693, 0.0, 0.0], [0.0, 7.693, 0.0], [0.054, -0.034, 37.429]], "species": ["Ta", "Ta", "Ta", "Ta", "Pd", "Pd", "Pd", "Pd", "Pd", "Pd", "Pd", "Pd", "Pd", "Pd", "Pd", "Pd", "Si", "Si", "Si", "Si", "Pd", "Pd", "Si", "Si", "Si", "Si", "Si", "Si", "Si", "Si", "Si", "Si", "Si", "Si", "Si", "Si", "Si", "Si", "Si", "Si", "Si", "Si", "Si", "Si", "Si", "Si", "Si", "Si", "Si", "Si", "Si", "Si", "Si", "Si", "Si", "Si", "Si", "Si", "Si", "Si", "Si", "Si", "Si", "Si", "Si", "Si", "Si", "Si", "Si", "Si", "Si", "Si", "Si", "Si", "Si", "Si", "Si", "Si", "Si", "Si", "Si", "Si", "Pd", "Pd", "Si", "Si", "Si", "Si", "Pd", "Pd", "Pd", "Pd", "Pd", "Pd", "Pd", "Pd", "Pd", "Pd", "Pd", "Pd", "Ta", "Ta", "Ta", "Ta", "Pd", "Pd", "Pd", "Pd", "Pd", "Pd", "Pd", "Pd", "Pd", "Pd", "Pd", "Pd", "Ta", "Ta", "Ta", "Ta", "Pd", "Pd", "Pd", "Pd", "Pd", "Pd", "Pd", "Pd"], "cartesian_positions_angstrom": [[5.775, 1.948, -15.366], [1.927, 1.948, -15.365], [1.928, 5.796, -15.328], [5.773, 5.796, -15.328], [3.85, 3.912, -15.275], [7.697, 3.912, -15.274], [7.697, 7.674, -15.262], [3.85, 7.674, -15.263], [0.004, 1.946, -13.429], [3.851, 1.946, -13.43], [1.928, 3.902, -13.296], [5.774, 3.902, -13.296], [5.774, 7.698, -13.253], [1.928, 7.697, -13.253], [3.851, 5.79, -13.206], [7.697, 5.79, -13.206], [7.697, 3.736, -11.696], [3.85, 3.735, -11.696], [7.697, 0.113, -11.697], [3.85, 0.113, -11.697], [1.927, 2.023, -11.27], [5.774, 2.023, -11.27], [3.85, 5.762, -10.439], [7.696, 5.762, -10.439], [3.85, 1.835, -9.982], [7.697, 1.834, -9.982], [5.772, 5.77, -9.034], [1.926, 5.77, -9.034], [5.774, 1.928, -8.675], [1.927, 1.928, -8.675], [5.772, 3.94, -7.506], [1.925, 3.94, -7.507], [1.925, 7.601, -7.508], [5.772, 7.601, -7.508], [3.848, 3.874, -6.134], [3.848, -0.027, -6.135], [0.002, 3.874, -6.134], [0.002, -0.027, -6.135], [3.846, 5.77, -4.76], [3.846, 1.923, -4.76], [0.0, 5.77, -4.76], [0.0, 1.923, -4.76], [5.77, 1.923, -3.4], [5.77, 5.77, -3.4], [1.923, 1.923, -3.4], [1.923, 5.77, -3.4], [5.77, 3.846, -2.04], [5.77, 7.693, -2.04], [1.923, 3.846, -2.04], [1.923, 7.693, -2.04], [0.0, 0.0, -0.68], [0.0, 3.846, -0.68], [3.846, 0.0, -0.68], [3.846, 3.846, -0.68], [0.0, 1.923, 0.68], [0.0, 5.77, 0.68], [3.846, 1.923, 0.68], [3.846, 5.77, 0.68], [1.923, 5.77, 2.04], [1.923, 1.923, 2.04], [5.77, 5.77, 2.04], [5.77, 1.923, 2.04], [1.923, 7.693, 3.4], [1.923, 3.846, 3.4], [5.77, 7.693, 3.4], [5.77, 3.846, 3.4], [3.846, 3.846, 4.76], [3.846, 0.0, 4.76], [0.0, 3.846, 4.76], [0.0, 0.0, 4.76], [3.737, 5.769, 6.092], [3.816, 1.923, 6.153], [7.766, 5.769, 6.119], [7.724, 1.923, 6.158], [5.72, 5.766, 7.276], [5.769, 1.92, 7.447], [1.93, 1.922, 7.594], [1.948, 5.768, 7.64], [5.671, 3.965, 8.763], [5.673, 7.565, 8.763], [1.98, 0.034, 9.026], [1.979, 3.809, 9.026], [7.439, 5.762, 9.019], [5.989, 1.918, 9.899], [3.946, 3.889, 10.359], [3.946, 7.638, 10.358], [-0.006, 0.082, 10.381], [-0.007, 3.751, 10.383], [1.974, 3.846, 11.924], [1.975, 7.679, 11.925], [3.907, 1.916, 11.878], [0.063, 5.763, 11.888], [3.894, 5.763, 11.9], [5.829, 7.664, 12.046], [5.828, 3.861, 12.047], [0.082, 1.916, 12.002], [3.879, 3.832, 13.921], [3.88, 7.692, 13.921], [0.081, 3.857, 13.928], [0.08, 7.667, 13.928], [1.985, 5.762, 13.979], [1.993, 1.915, 13.993], [5.821, 5.762, 14.003], [5.817, 1.916, 14.014], [5.827, 3.836, 15.99], [5.827, 7.687, 15.99], [1.982, 3.839, 15.988], [1.982, 7.684, 15.988], [0.058, 5.762, 15.989], [0.057, 1.915, 15.985], [3.905, 5.762, 15.99], [3.907, 1.915, 15.996], [5.828, 5.761, 18.041], [5.83, 1.915, 18.043], [1.981, 5.761, 18.042], [1.98, 1.915, 18.039], [3.905, 7.684, 18.042], [3.905, 3.838, 18.043], [0.059, 7.682, 18.04], [0.059, 3.84, 18.04], [3.905, 5.763, 20.093], [3.904, 1.914, 20.088], [0.058, 5.763, 20.094], [0.059, 1.914, 20.088], [5.828, 7.687, 20.094], [5.828, 3.836, 20.092], [1.982, 7.687, 20.093], [1.982, 3.836, 20.092]]}}], "notes_on_the_results": {"notes": ["at hole barriers under 0.25 eV the Fermi level is inside r²SCAN's own valence band, whose holes may hold the barrier up", "in 1 of its 2 cells the two crystals have mixed, so the interface isn't abrupt: the barrier there is that of the mixed layer found, and not of the contact's own crystal and face, and the interface energy includes the heat of that reaction, as far as this thin cell and short search let it go", "the search could add or remove atoms at the chemical potentials given, as if from a reservoir, and the interface energy includes what that gained; had the two crystals been their only source, with pure elements left over, the same cells would give 0.39 J/m², or less if those elements reacted in turn"]}, "run_times": ["structure search with the learned potential PET-MAD, 3 runs (128 to 159 atoms): 433 to 653 s each on 16 vCPUs (AMD EPYC).", "r²SCAN relaxation in our DFT code, 2 runs (128 atoms): 152 to 279 s each on 16 vCPUs (AMD EPYC, Intel Xeon).", "r²SCAN single point in our DFT code (128 atoms): 472 s on 16 vCPUs (AMD EPYC).", "r²SCAN single point in our DFT code (128 atoms): 198 s on 16 vCPUs (AMD EPYC)."]}